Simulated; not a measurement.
{"formula": "Zr6CoZn5", "space_group": "Immm", "property": "orbital make-up of the electronic states", "method": {"name": "r²SCAN, with Löwdin's projections of the states", "program": "our DFT code", "known_error": "In our tests on 61 crystals, our DFT code and VASP agreed within 0.05 eV on a centre and 1 point on a share nine times in ten, but another choice of orbitals often changes a share by 10 to 60% of itself, and typically moves a centre by 0.1 eV, or by 0.3 for an early metal's d and 0.7 for a metal's p."}, "notes": ["Our DFT code projects the states on free atoms' orbitals, made orthogonal by Löwdin's method, and our own script averages over energy, so counts and shares are approximate.", "A shell's centre is the mean energy of the middle 80% of its filled states, over all its element's atoms, and its marks are the means around their 10% and 90% points. Its count includes its share of the bonds, so a formally empty shell has one too.", "In our tests against measurement (in arXiv:1505.05245 and arXiv:2007.11150), r²SCAN put the d states of Zn and Cd 1.6 to 3.2 eV too high.", "Energies are from the Fermi level, and states are counted down to −12 eV, or −17 for Zr 4d and Zn 3d. A shell may have gaps between its marks, so its centre is a mean and needn't be a level. Weight in a distant band can pull a mark far out, and the centre too.", "Densities of states are of both spins, and are converged to about 5%, except beside narrow peaks and in dips. Those at the Fermi level are averaged over about 0.1 eV, so beside a steep edge they take in its tail.", "The rest of the states lies in shells that aren't named, such as most elements' outer s, or in no orbital, as between the atoms. Most metals' empty p shells aren't projected on, so their neighbours' counts and shares take in part of that weight.", "The remaining notes are on the crystal's structure and ground state.", "r²SCAN puts the magnetic metals Cr, Fe and Co too low in energy beside many of their compounds, so one that has been made can seem unstable, most of all where that element is among its competing phases.", "r²SCAN can give a metal moments that are too large, or that the real one lacks, and can choose the wrong order."], "structure": {"cell": {"a": 4.677, "b": 6.625, "c": 14.022}, "sites": [["Zr", "4g", 0, 0.2441, 0], ["Zr", "8l", 0, 0.2533, 0.3359], ["Co", "2b", 0, 0.5, 0.5], ["Zn", "2c", 0.5, 0.5, 0], ["Zn", "4i", 0, 0, 0.1684], ["Zn", "4j", 0.5, 0, 0.3333]], "relaxed_in": "r²SCAN", "starting_structure": "a calculated one from the Alexandria database"}, "values": {"filled_shells": {"Zr 4d": {"electrons_per_atom": 3.5, "centre_eV": -1.64, "lower_mark_eV": -4.7, "upper_mark_eV": -0.3}, "Co 3d": {"electrons_per_atom": 7.7, "centre_eV": -2.32, "lower_mark_eV": -3.5, "upper_mark_eV": -1.1}, "Zn 3d": {"electrons_per_atom": 9.9, "centre_eV": -7.18, "lower_mark_eV": -7.3, "upper_mark_eV": -7.0}}, "states_at_the_fermi_level_per_eV_per_atom": 0.53, "mean_states_per_eV_per_atom_in_ranges_from_the_fermi_level": {"−1.5 to 0 eV": 0.89, "−0.3 to 0 eV": 0.88, "0 to 0.3 eV": 0.28, "0 to 1.5 eV": 0.6}, "shares_at_the_fermi_level_percent": {"Zr 4d": 72, "Co 3d": 3, "Zn 3d": 1, "the rest": 24}, "states_at_the_fermi_level_per_eV_per_atom_of_its_element": {"Zr 4d": 0.77, "Co 3d": 0.18, "Zn 3d": 0.009}}, "ground_state": {"method": "r²SCAN", "program": "our DFT code", "energy_above_hull_meV_per_atom": 14, "magnetic_order": "antiferromagnetic"}, "notes_on_the_results": {"notes": ["Within 1.5 eV of the Fermi level the density of states, per eV and atom and averaged over about 0.1 eV, is highest (1.17) at −0.40 eV. It stays above half of that from −2.12 to −0.03 eV, which reaches beyond those 1.5 eV. Within 1.5 eV of the Fermi level it is lowest (0.13) at +0.30 eV."]}, "run_times": {"this_property": ["Our DFT code, r²SCAN single point with density of states (24 atoms, 180 k-points, 900-point k-mesh for the density of states, spin-polarised): 3.6 min on 16 vCPUs (AMD EPYC)."]}}